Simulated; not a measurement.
{"formula": "Ca2SnO4", "space_group": "Pbam", "property": "point defect", "of": {"defect": "interstitial H"}, "method": {"name": "r²SCAN supercell at one k-point, searched from several starting structures in PBEsol, corrected for its size, and set against HSE06's band edges, with the energies of the states that are stable or nearly so from a larger supercell of 224 atoms", "program": "VASP 6.6.1, with our DFT code for the band edges and the permittivity, and pydefect 0.10.1 for the correction", "known_error": "Hydrogen's levels were 0.07 eV from measured ones on average in eight semiconductors, though in wide gaps it came out deep where a shallow state is also seen; formation energies were 0.5 eV off for Schottky and Frenkel pairs, nearly all in halides, and a like calculation of neutral oxygen vacancies was 0.8 eV off; those tests had no larger supercell."}, "notes": ["Charges from +1 to −1 were calculated, in a supercell of 84 atoms whose images lie 11.3 Å apart. There, at one mean-value k-point, away from Γ, VASP relaxed 21 defect structures with PBEsol, and then, with r²SCAN, the best at each charge that the defect held. A relaxation stops, often at its first step in the second functional, once it is predicted to gain under 4 meV more in the first or 8 meV in the second, and that gain is counted. One that runs out of steps may have up to 50 meV left. The size correction (after Kumagai and Oba) uses a static permittivity of 10.6 to 12.8 by axis.", "Only its likeliest places were calculated, so a lower one may have been missed. Only the nearest neighbours are listed, so longer bonds may be left out. HSE06 often makes so wide a gap too narrow, by a few tenths of an eV or, in the widest, by over 2 eV, so levels may lie further from one edge or both than is given, and one just inside the true gap may be missed. The edges' error also passes into the formation energies of charged states, and of those with a shallow or localised carrier.", "The remaining notes are on the crystal's structure and ground state.", "The gap in r²SCAN is typically 20 to 30% too narrow, by our tests."], "values": {"host_band_gap_eV": 4.5, "stable_charges": [1, -1], "transition_levels": [{"charges": "+1/-1", "above_valence_band_eV": 3.61, "below_conduction_band_eV": 0.89}], "formation_energy_with_fermi_level_at_valence_band_top_eV": {"+1": -1.69, "-1": 5.53}, "formation_energy_with_fermi_level_in_mid_gap_eV": 0.56, "growth_for_these_energies": {"favours_the_defect": "most", "chemical_potentials_from_elements_at_0_K_eV": {"H": -0.71}, "in_equilibrium_with": ["H₂ gas at 1000 K and 1 bar"]}}, "structure": {"cell": {"a": 5.743, "b": 9.717, "c": 3.266}, "sites": [["Ca", "4g", 0.0702, 0.3184, 0], ["Sn", "2b", 0, 0, 0.5], ["O", "4g", 0.2274, 0.0483, 0], ["O", "4h", 0.1357, 0.8073, 0.5]], "relaxed_in": "r²SCAN", "starting_structure": "a measured one from the Crystallography Open Database"}, "ground_state": {"method": "r²SCAN", "program": "our DFT code", "energy_above_hull_meV_per_atom": 0, "magnetic_order": "none"}, "notes_on_the_results": {"notes": ["Aligned by the mean electrostatic potential, HSE06's valence-band top lies 0.72 eV below r²SCAN's, and its conduction-band bottom 0.25 eV above r²SCAN's, whose gap is 3.52 eV with the supercell's settings. These values leave out spin–orbit coupling, which hardly changes the ground state's gap. Unless it is said below, a deep level stays put while those edges move, so its depth changes by that edge's shift.", "With r²SCAN, VASP also relaxed the states that are stable or nearly so in a larger supercell, of 224 atoms whose images lie 15.0 Å apart, and corrected them likewise. That changed their energies by 0.00 eV at +1, 0.00 eV at 0, +0.03 eV at 0 with the electron trapped and 0.00 eV at −1. The results include those changes, while the structures, the relaxation that follows a capture and any other state's energy are the first cell's. Counting from the valence-band top, the first cell alone gave (+1/−1) at 3.61 eV.", "The level (+1/−1) takes more than one electron at once (negative U), and there the charge 0 lies 0.29 eV higher with its electron self-trapped (and its self-interaction taken out).", "At a charge of +1, it has 1 O at 1.00 Å. At a charge of −1, it has 4 Ca at 2.31 Å and 4 O at 2.45 Å.", "The following capture's numbers are only for information, and aren't settled, since one of its two states is never stable. At a charge of 0 the defect can capture a hole from the valence-band top, which frees 3.90 eV. The atoms then move, by 4.5 amu^½ Å in mass-weighted distance, and give 1.86 eV to phonons, so the emission peaks at 2.04 eV. Of that relaxation, 0.37 eV is the correction for the cell's size, mostly for the ions' polarisation beyond it. The motion and its forces are only those within the cell. By the forces that set off that motion, the phonons' mean energy is 84 meV, and so the Huang–Rhys factor is 22. That makes the band 0.93 eV wide at half its height in the cold, and 0.97 eV at 300 K. The two states' parabolas cross 0.56 eV up, which is the classical barrier to capture without light. Any error in HSE06's gap passes into these energies. This capture is at the level (+1/0), 3.90 eV above the valence-band top and 0.59 eV below the conduction-band bottom. That isn't among the levels above, since the state at a charge of 0 misses being stable by 0.29 eV where it comes nearest. In that state the electron traps itself. 32% of its orbital is on one Sn, with 53% in all on five O nearby. The Sn's 6 bonds to O, of 2.01 to 2.21 Å, change by between −0.01 and +0.81 Å. The Sn moves 0.18 Å relative to those neighbours.", "With the Fermi level at the valence-band top, the formation energy is 2.21 eV at a charge of 0. By these runs that charge is never stable.", "H₂ is taken as no richer than at 1000 K and 1 bar, and all else is at 0 K. Steam and hydrogen's other gaseous compounds are counted only as solids at 0 K, so in a crystal that hydrogen reduces easily the true formation energy is higher. With the Fermi level less than 1.69 eV above the valence-band top its energy is below zero, so it would form until it had pushed the Fermi level back."]}, "run_times": {"this_property": ["Our DFT code, r²SCAN single point (14 atoms, 60 k-points): 6 s on 4 vCPUs (Intel Xeon 6975P-C).", "Our DFT code, HSE06 single point with band energies (14 atoms, 30 k-points, bands at 7 k-points): 50 s on 16 vCPUs (AMD EPYC).", "Our DFT code, r²SCAN single point with band energies (14 atoms, 135 k-points, bands at 4 k-points): 12 s on 4 vCPUs (AMD EPYC).", "Our DFT code, r²SCAN DFPT Γ-point phonons, permittivity and Born charges with their ground state (14 atoms, 60 k-points, further k-points of its own for the field's response): 73 s on 4 vCPUs (Intel Xeon).", "pydefect, finite-size charge corrections, 26 runs: 2 to 4 s each on 4 vCPUs, summing to 58 s.", "Its runs, timed or not, include those on the perfect crystal, and any on an element, but not those behind its hull of competing phases."]}}